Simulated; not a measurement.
{"material": "amorphous Mg₁O₀.₆₁N₀.₂₆ on monolayer WSe₂", "family": "amorphous insulators on monolayer channels", "design": {"channel": "WSe2", "host": "Mg", "guest": null, "share": 0.3, "nitrogen": 0.3}, "what": "band alignment of amorphous Mg₁O₀.₆₁N₀.₂₆ and monolayer WSe₂, as the mean of 16 stacks", "method": "A stack is periodic, with one perfect trigonal prismatic sheet of 12 formula units between the two faces of a film of the insulator. The film was melted and quenched alone by the learned potential PET-MAD, with every mass set to 25 u, and four hydrogens on each face, which extra anions balance (two H₂O in an oxide). Restraints kept it within 21 Å, the anions apart, and each hydrogen on an anion near its face. That potential, with D3's dispersion, laid the sheet on the film and set the stack's height. Then r²SCAN+rVV10 relaxed its atoms for up to about eight steps at Γ, and r²SCAN at one other k-point lined up the sheet and the film's middle by the potentials at their atoms. The insulator's edges are medians over 6 cells of the glass alone, which PET-MAD quenched and r²SCAN relaxed. They are from PBE0 with 1/ε∞ of exact exchange, in one snapshot of PET-MAD's zero-point and 300 K vibrations. The sheet is cut from the 2H crystal, as r²SCAN+rVV10 relaxes that. Its edges are the free sheet's in HSE06, each moved as spin–orbit coupling moves r²SCAN's. The code is our DFT code, but for the crystal, the spin–orbit shifts and the glass's ε∞, which are VASP's. The optical permittivity is from r²SCAN in VASP.", "check_against_measurements": {"summary": "This method failed its check, against 20 barriers for holes by photoemission on MoS₂ and WS₂ of one or more layers. A change of insulator was 1.31 eV off (root mean square), where 0.5 was allowed and predicting no change gives 1.28. The values were 1.0 eV off, and the worst, one each of TiO₂ and ZnO, 2.5 eV. Three changes of channel on silica were 0.95 eV off, against 0.57. Six conduction edges by internal photoemission were from 0.4 eV too low to 1.4 eV too high. These figures are from before hydrogen was tethered to the anions in the melt. The channel's gap, which the barrier for electrons subtracts, is unchecked, as are the density, the permittivity and the bonds.", "properties": {}}, "caveats": ["The barriers rest on the dipoles of the film's faces, which the potential and the assumed amount of hydrogen set, and the standard errors leave that out. The potential feels no long-range field, and nothing keeps a film unpolarised. So a stack's barriers are for the film's middle, between faces whose own can differ by 2 eV. An insulator that is grown on a sheet may meet it quite differently, and its screening of the sheet's gap isn't included.", "A stack has a gap if r²SCAN gives it over 0.3 eV at its one k-point. The others are averaged in, and the mean is unsound if they are the majority.", "By our own rule, a cell is partly crystallised if its cations' strongest Bragg peak is over half a perfect crystal's. Glassy ones have 0.15 to 0.4 of it, and some lie between.", "The hybrid's gaps of these glasses can miss those of real films by about 2 eV either way. Silica's is 9.9 eV against a measured 8.9 (Afanas'ev and Stesmans, 2000).", "The quick quench leaves defects in some films, such as molecules of water, or silicon with under four anions."], "percent_of_stacks_with_a_gap": 75.0, "channel_gap_ev": 1.763, "values": {"electron_barrier_ev": 1.495, "hole_barrier_ev": -0.004, "insulator_gap_ev": 3.254, "density_g_cm3": 2.766, "optical_permittivity": 3.708}, "standard_errors_of_sampling": {"electron_barrier_ev": 0.117, "hole_barrier_ev": 0.105, "insulator_gap_ev": 0.13, "density_g_cm3": 0.023, "optical_permittivity": 0.009}, "standard_deviation_between_stacks_ev": 0.35, "with_the_glass_edges_from": {"r2scan": {"electron_barrier_ev": 1.177, "hole_barrier_ev": -1.05}, "hse06": {"electron_barrier_ev": 1.214, "hole_barrier_ev": -0.426}, "dielectric_dependent_pbe0_at_rest": {"electron_barrier_ev": 1.58, "hole_barrier_ev": 0.06}}, "partly_crystallised_but_counted_with_the_rest": {"stacks": "0 of 16", "cells_of_the_glass": "0 of 6"}, "estimate_for_four_sheets": {"how": "No such stack was calculated. Four free sheets' edges are placed by the potentials at their outermost sheet's atoms, in the monolayer's line-up. They are from a 6×6 k-mesh, which can widen the gap by about 0.1 eV.", "electron_barrier_ev": 1.611, "hole_barrier_ev": 0.053, "channel_gap_ev": 1.59}, "definitions": "The barrier for holes is the channel's valence edge less the insulator's, and that for electrons is the insulator's conduction edge less the channel's. By our own rule, the glass's valence edge passes over one filled level for every 20 anions, which in oxides usually puts it 0.2 to 0.7 eV under the highest, and with nitrogen can put it further. Its conduction edge passes over up to as many empty levels that are spread over fewer than ten atoms.", "run_times": ["r²SCAN and HSE06 on the channel in our DFT code, 2 runs (3 to 12 atoms): 24 to 45 s each on 16 vCPUs (AMD EPYC, Intel Xeon).", "melt, quench and vibrations of the glass with PET-MAD, 6 runs (140 atoms): 3,152 to 3,461 s each on 4 vCPUs (AMD EPYC).", "r²SCAN relaxation of the glass in our DFT code, 6 runs (140 atoms): 93 to 361 s each on 16 vCPUs (AMD EPYC).", "levels of the glass in our DFT code, once with HSE06 and twice with dielectric-dependent PBE0, 6 runs (140 atoms): 344 to 725 s each on 16 vCPUs (AMD EPYC, Intel Xeon).", "melt and quench of the film with PET-MAD, 16 runs (176 atoms): 1,293 to 3,544 s each on 4 vCPUs (AMD EPYC, Intel Xeon).", "relaxation of the sheet on the film with PET-MAD and D3, 16 runs (212 atoms): 464 to 1,231 s each on 4 vCPUs (AMD EPYC, Intel Xeon).", "r²SCAN+rVV10 relaxation of the stack in our DFT code, 16 runs (212 atoms): 99 to 237 s each on 16 vCPUs (AMD EPYC, Intel Xeon)."]}